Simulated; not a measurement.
{"formula": "Tb3WO6(BO3)", "space_group": "P6_3", "property": "point defect", "of": {"defect": "Ce on Tb's site"}, "method": {"name": "HSE06 supercell at one k-point, with the atoms held where r²SCAN left them after a search in PBEsol, and corrected for its size", "program": "VASP 6.6.1, with our DFT code for the band gap and the permittivities, and pydefect 0.10.1 for the correction", "known_error": "Levels of a 4f shell weren't checked against measurement, but in r²SCAN Eu's lay 1.1 and 2.9 eV nearer the valence band, in two crystals, than an empirical model of spectra puts them."}, "notes": ["Charges from +1 to −1 were calculated, in a supercell of 84 atoms whose images lie 10.0 Å apart. There, at one mean-value k-point, away from Γ, VASP relaxed eleven defect structures with PBEsol, and then, with r²SCAN, the best at each charge that the defect held. A relaxation stops, often at its first step in the second functional, once it is predicted to gain under 4 meV more in the first or 8 meV in the second, and that gain is counted. One that runs out of steps may have up to 50 meV left. The size correction (after Kumagai and Oba) uses a static permittivity of 14.2 to 15.8 by axis.", "Only the nearest neighbours are listed, so longer bonds may be left out.", "In such a compound of W, HSE06's gap may be too wide as well as too narrow, and the levels' depths err with it.", "The remaining notes are on the crystal's structure and ground state.", "Tb is calculated as trivalent, with its 4f electrons held in the core, so their moment and levels are left out. Its PAW file is pslibrary's, regenerated with an added f projector that was set by agreement with VASP.", "Tb's filled 4f level can really lie above the anions' bands, and narrow the gap greatly.", "The gap in r²SCAN is usually too narrow, unless a real 4f level lies inside it.", "The ground state's values with spin–orbit coupling are our DFT code's without it, plus the changes that VASP finds in r²SCAN, since our DFT code can't add it with our PAW files that hold 4f electrons in the core."], "structure": {"cell": {"a": 8.478, "c": 5.363}, "sites": [["Tb", "6c", 0.0833, 0.358, 0], ["W", "2b", "1/3", "2/3", 0.458], ["B", "2a", 0, 0, 0.3368], ["O", "6c", 0.0523, 0.181, 0.3462], ["O", "6c", 0.1337, 0.619, 0.2245], ["O", "6c", 0.1977, 0.7315, 0.6653]], "relaxed_in": "r²SCAN", "starting_structure": "a calculated one from the Materials Project"}, "values": {"host_band_gap_eV": 4.86, "stable_charges": [1, 0], "further_charges_may_be_stable": true, "transition_levels": [{"charges": "+1/0", "above_valence_band_eV": 2.58, "below_conduction_band_eV": 2.28}]}, "ground_state": {"method": "r²SCAN", "program": "our DFT code", "energy_above_hull_meV_per_atom": 3, "magnetic_order_without_4f_moments": "none"}, "notes_on_the_results": {"notes": ["VASP then ran HSE06 on two of the defect's structures and on the perfect cell, with the atoms held. Those are the states that were stable in r²SCAN or might become so, with any other spin that lay lowest in PBEsol but that neither of the two could hold, and the hybrid hasn't tested any other charge. The valence-band top is the perfect cell's highest level, moved by r²SCAN's step from its k-point to the true top, and the gap of 4.9 eV is HSE06's by our DFT code. These values leave out spin–orbit coupling, which narrows the ground state's gap by 0.06 eV. The 4f electrons of Tb are held in the core, so any band edge, level or trapping that they would bring is left out.", "As the Fermi level rises through the gap, the defect's charge goes from +1 to 0. (+1/0) lies 2.58 eV above the valence-band top and 2.28 eV below the conduction-band bottom. No negative state was found to be stable in the gap.", "Counting from the valence-band top, the study from r²SCAN's energies, in the same gap, has (+1/0) at 3.01 eV.", "At a charge of +1, it has 8 O at 2.20 to 2.66 Å, where Tb had 8 O at 2.26 to 2.60 Å. At a charge of 0, with one unpaired electron and 97% of the atoms' spin on one Ce, it has 8 O at 2.29 to 2.68 Å, where Tb had 8 O at 2.26 to 2.60 Å.", "Where Ce has a partly filled d or f shell, its levels are less sure, since its structures and spins come from semilocal functionals, and a hybrid too can misplace such a shell. Spin–orbit coupling is left out, though it is strong in the f shell of Ce. At a charge of −1 the extra electrons spread widely from each of the search's usual starting structures that settled in PBEsol, whose conduction band lies too low. So four distorted starting structures were relaxed again at a k-point where that band lies 0.20 eV higher. None gave a settled structure with those electrons localised in the gap. A DX centre isn't ruled out."]}, "run_times": {"this_property": ["Our DFT code, r²SCAN single point (28 atoms, 45 k-points): 21 s on 4 vCPUs (AMD EPYC).", "Our DFT code, HSE06 single point with band energies (28 atoms, 36 k-points, bands at 2 k-points): 3.3 min on 16 vCPUs (Intel Xeon).", "Our DFT code, r²SCAN single point with band energies (28 atoms, 96 k-points, bands at 4 k-points): 22 s on 4 vCPUs (Intel Xeon).", "Our DFT code, r²SCAN DFPT Γ-point phonons, permittivity and Born charges with their ground state (28 atoms, 45 k-points): 39 min on 4 vCPUs (AMD EPYC 9R45).", "pydefect, finite-size charge corrections, 12 runs: 2 to 4 s each on 4 vCPUs, summing to 33 s.", "Its runs, timed or not, include those on the perfect crystal, and the semilocal search for the defect's structures."]}}